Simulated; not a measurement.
{"formula": "Sr2LaCoMnO7", "space_group": "Cm", "property": "magnetic ordering temperature, exchange couplings and magnons", "method": {"name": "r²SCAN linear response, with a classical Monte Carlo", "program": "The DFT code and UppASD 6.0.2"}, "notes": ["These values belong to the calculated collinear order, which may well not be the real one, and another order would have others.", "The spins are turned slightly, with all the electrons free to relax, and the energy is mapped on E = −Σ J e·e over pairs of unit vectors, so a positive J favours parallel spins.", "The response leaves out the U with which the crystal was relaxed.", "The model leaves out anisotropy, which can hold a collinear order against a small gain.", "The Curie–Weiss temperature is much rougher than an ordering temperature, and can have the wrong sign where couplings compete.", "A coupling's neighbours are the number of such pairs that an atom of its first site has, on average.", "The remaining notes are on the crystal's structure and ground state.", "r²SCAN+U can choose the wrong magnetic order, or give one to a crystal that really has none.", "With a U, an order of the d orbitals can distort a crystal far more than it really does."], "caution": "Some of these results are doubtful; see the notes after them.", "structure": {"cell": {"a": 5.441, "b": 5.433, "c": 10.364, "beta": 105.11}, "sites": [["Sr", "2a", 0, 0, 0], ["Sr", "2a", 0.1777, 0, 0.3601], ["La", "2a", 0.3648, 0, 0.7256], ["Co", "2a", 0.7765, 0, 0.5532], ["Mn", "2a", 0.584, 0, 0.1693], ["O", "2a", 0.4839, 0, 0.9676], ["O", "2a", 0.6781, 0, 0.3582], ["O", "2a", 0.8749, 0, 0.7544], ["O", "4b", 0.0311, 0.2497, 0.5629], ["O", "4b", 0.3334, 0.25, 0.1679]], "relaxed_in": "r²SCAN+U (U = 2.3 eV on Co and 1.7 eV on Mn)", "starting_structure": "a calculated one from the Alexandria database"}, "values": {"curie_temperature_K": null, "mean_field_temperature_K": null, "curie_weiss_temperature_K": 141, "model_keeps_the_order": false, "magnon_bandwidth_meV": null, "mean_spins_with_what_they_induce_μB": {"Co": 1.81, "Mn": 3.19}, "chief_couplings": [{"pair": "Co–Mn", "distance_Å": 3.84, "neighbours": 1, "J_meV": 14.4}, {"pair": "Co–Mn", "distance_Å": 6.74, "neighbours": 3, "J_meV": 0.3}, {"pair": "Co–Mn", "distance_Å": 6.74, "neighbours": 1, "J_meV": -0.03}, {"pair": "Co–Co", "distance_Å": 3.84, "neighbours": 4, "J_meV": 38.4}, {"pair": "Co–Co", "distance_Å": 5.44, "neighbours": 2, "J_meV": -2.4}, {"pair": "Co–Co", "distance_Å": 5.44, "neighbours": 2, "J_meV": -1.4}, {"pair": "Mn–Mn", "distance_Å": 3.84, "neighbours": 4, "J_meV": -7.7}, {"pair": "Mn–Mn", "distance_Å": 7.69, "neighbours": 4, "J_meV": 3.0}]}, "ground_state": {"method": "r²SCAN+U", "program": "dft", "energy_above_hull_meV_per_atom": 31, "magnetic_order": "ferromagnetic", "kind_of_order_is_decided_in_this_method": false}, "notes_on_the_results": {"notes": ["An oxide or a halide without a gap is often a false metal, whose couplings can be far from the real crystal's.", "In this calculation it is a metal.", "All of one atom's couplings add up to: Co +156, Mn +0.45 meV. The model fades them out between 12 and 24 Å, and each sum is of the faded ones, though the chief couplings are given whole.", "Cooled in UppASD, the model ends in a spiral or canted state, 6.6 meV per spin below this order. That gain is 14.3% of the cooled state's energy. In that state the Co–Mn pairs at 3.84 Å that are parallel in this order have a mean cosine of +0.33, and the Mn–Mn pairs at 3.84 Å that are parallel in this order have a mean cosine of −0.84.", "In a classical Monte Carlo (UppASD) the cooled state orders at 191 K, against 554 K in mean field. Since that state isn't the collinear order that was calculated, neither of its temperatures is given as a value. Couplings from small turns may not hold so far from the calculated order, so they suggest only that turning some spins would lower it. In one direction its order has next to no stiffness, since its layers or chains are hardly coupled or since couplings cancel, and a lone layer or chain of such spins never quite orders. So the Monte Carlo's figure is only an estimate: the temperature at which the order spreads across the finite sample that was simulated, or across one of its layers. Whether and where the real crystal orders would depend on its anisotropy and on quantum fluctuations, which are left out.", "The response is on a k-mesh of 676 points, with a smearing of 0.1 eV.", "A metal's distant couplings converge slowly. In our test on 142 metals of up to 16 atoms, by the force theorem, a k-mesh 1.5 times as fine, with the couplings faded out by 36 Å, changed the mean-field temperature by a median 1%. It changed those stiffnesses and magnon speeds that we would give as values by a median 3%, and one in ten by over 14%, and it reversed the order's stability against small turns in 9 of the metals.", "The remaining notes are on the crystal's structure and ground state.", "The crystal's structure is within 0.1 Å of space group I4mm.", "The crystal's relaxation began in space group I4mm with 12 atoms in the primitive cell, and didn't keep that symmetry.", "The magnetic order is undecided, since the lowest states are too close to rank with confidence.", "The crystal comes out as a metal with its U, which suits insulators: a U favours moments, and an order of charges or orbitals that would open a gap can be missed."]}, "run_times": {"this_property": ["r²SCAN single point (12 atoms, 120 k-points, spin-polarised, light settings): 46 s on 4 vCPUs (AMD EPYC).", "r²SCAN single point with exchange couplings (12 atoms, 676 k-points, spin-polarised): 6.7 min on 16 vCPUs (Intel Xeon).", "UppASD, classical Heisenberg Monte Carlo temperature scan with the model's ground state (2 spins and 769 couplings per cell, supercells of some thousands of spins): 10 min on 2 vCPUs (AMD EPYC).", "Together these used 2.2 vCPU-hours."]}}